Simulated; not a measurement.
{"formula": "CsCu2I3", "space_group": "Cmcm", "property": "each d shell's own U and V, and the gap and moments with them", "method": {"name": "linear response for U and V in r²SCAN, starting from the crystal as relaxed in r²SCAN+rVV10", "program": "dft", "settings": {"element": "Cu"}, "run_in": "r²SCAN+U+V", "as_run": ["Linear response in the DFT code, in r²SCAN, gives this crystal no U. Cu has a full d shell, with every orbital at least 97% filled, and a full shell barely responds to a shift of its levels, so that a U from it would mean nothing."], "in_general": "U, the repulsion within a d shell, and V, that with the ligands' p shells, come from their occupations' response to shifted levels, self-consistently in r²SCAN, on the ground state's structure and magnetic order. A U belongs to its functional and orbitals, here the 2+ ions'. Gaps missed measured ones by 0.4 eV on average in chlorides, bromides and chalcogenides, and 1 in oxides. MnF₂'s is over 3 eV too narrow. The DFT code calculates the states, their responses and each U and V. Our own scripts take means, gaps and orbitals' shares from its outputs, and the middle of any V that it gives only as a range."}, "values": {"mean_U_by_linear_response_in_r²SCAN_in_eV": null, "mean_V_to_the_ligands_by_linear_response_in_r²SCAN_in_eV": null, "band_gap_by_r²SCAN+U+V_in_eV": null, "band_gap_by_r²SCAN+U_with_its_own_U_and_no_V_in_eV": null, "largest_moment_of_an_atom_by_r²SCAN+U+V_in_μB": null}, "structure": {"cell": {"a": 10.077, "b": 13.066, "c": 6.178}, "sites": [["Cs", "4c", 0, 0.1625, 0.25], ["Cu", "8e", 0.3709, 0, 0], ["I", "4c", 0, 0.63, 0.25], ["I", "8g", 0.2219, 0.8846, 0.25]], "relaxed_in": "r²SCAN+rVV10", "starting_structure": "a measured one from the Crystallography Open Database"}, "notes_on_the_results": {"notes": ["Linear response in the DFT code, in r²SCAN, gives this crystal no U. Cu has a full d shell, with every orbital at least 97% filled, and a full shell barely responds to a shift of its levels, so that a U from it would mean nothing."]}, "run_times": {"this_calculation": ["r²SCAN+U+V ground state (12 atoms, 6 k-points): 6 s on 16 vCPUs (Intel Xeon)."]}}